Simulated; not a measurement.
{"formula": "Sc2AsO", "space_group": "R-3m", "property": "relaxed structure and formation energy", "method": {"name": "r²SCAN", "program": "dft", "known_error": "On compounds other than oxides and halides in our tests, it missed measured formation enthalpies by 0.06 eV per atom and volumes by 1.6% on average. Its competing phases and elements may have used any of our builds. Put on one zero, their energies agreed within 0.13 meV per atom in nine of ten, but about one magnetic run in fifty ended in another state."}, "notes": ["The hull is built from a list of measured and predicted phases of these elements, in the same method. Most of those were relaxed by a learned potential and then loosely by DFT, which in a few left the potential's cell as it was.", "In our tests the cohesive energies of 22 transition metals missed by 0.4 eV per atom on average, and a compound carries its elements' errors in proportion.", "The states at the Fermi level are averaged over about 0.1 eV.", "The formation energy is relative to hcp Sc (ferromagnetic in r²SCAN, unlike the real metal; the moments lower that metal by about 40 meV per Sc atom), black As (not its usual form) and O₂ molecules.", "Our list of phases has no other structure of this formula, so none was compared."], "structure": {"cell": {"a": 3.512, "c": 17.322}, "sites": [["Sc", "6c", 0, 0, 0.2371], ["As", "3a", 0, 0, 0], ["O", "3b", 0, 0, 0.5]], "relaxed_in": "r²SCAN", "before_relaxation": {"source": "a guess, made by putting other elements into a known structure and scaling its cell", "space_group": "R-3m", "cell": {"a": 3.515, "c": 17.576}, "sites": [["Sc", "6c", 0, 0, 0.2582], ["As", "3a", 0, 0, 0], ["O", "3b", 0, 0, 0.5]]}}, "values": {"formation_energy_eV_per_atom": -2.133, "energy_above_hull_meV_per_atom": 291, "cohesive_energy_eV_per_atom": 5.57, "band_gap_eV": 0.0, "states_at_fermi_level_per_eV_per_atom": 0.44, "unenhanced_sommerfeld_coefficient_mJ_per_K2_per_mol_of_atoms": 1.03, "density_g_per_cm3": 4.87, "volume_Å3_per_atom": 15.42, "magnetic_order": "none", "dimensions_of_bonding": 3, "is_polar": false, "nearest_neighbours_Å": {"Sc–O": 2.37, "Sc–As": 2.62}, "neighbours": {"Sc": "3 O at 2.37 Å, 3 As at 2.62 Å and 3 Sc at 3.17 Å [ScO₃As₃ octahedron, angles 84 to 96°]", "As": "6 Sc at 2.62 Å", "O": "6 Sc at 2.37 Å"}, "lowest_mixture_of_other_formulas": [{"formula": "Sc3As2", "space_group": "Pnma", "share_of_atoms": 0.417, "formation_energy_eV_per_atom": -1.324, "structure_is_from": "the Materials Project"}, {"formula": "Sc2O3", "space_group": "Ia-3", "share_of_atoms": 0.417, "formation_energy_eV_per_atom": -3.857, "structure_is_from": "the Materials Project"}, {"formula": "ScAs", "space_group": "Fm-3m", "share_of_atoms": 0.167, "formation_energy_eV_per_atom": -1.593, "structure_is_from": "the Materials Project"}], "energy_above_that_mixture_meV_per_atom": 291}, "notes_on_the_results": {"notes": ["DFT reaches this structure both by itself and after a learned potential has taken the relaxation's first steps. No distortion of lower symmetry was looked for, except any that an order of spins or orbitals brings, so the crystal may be unstable against one.", "Through its 3 As and 3 O, Sc shares edges with 12 Sc, and corners with 6 Sc (Sc–O/As–Sc 180°).", "No lower state came from starting with parallel spins."]}, "run_times": {"relaxation_and_ground_state": ["The learned potential PET-MAD, first guess at the structure, which DFT may not use (4 atoms): 12 s on 4 vCPUs (AMD EPYC).", "r²SCAN single point, 5 runs (4 atoms): from 3 s (500 k-points, light settings) to 7 s (500 k-points, spin-polarised, light settings) on 4 vCPUs (Intel Xeon), summing to 29 s.", "r²SCAN relaxation, 2 runs (4 atoms): 6 s (256 k-points, 7 steps) and 8 s (784 k-points, 6 steps) on 4 vCPUs (Intel Xeon).", "r²SCAN relaxation (4 atoms, 4,000 k-points, 4 steps): 10 s on 16 vCPUs (Intel Xeon).", "r²SCAN single point with band energies (4 atoms, 864 k-points, bands at 396 k-points): 11 s on 4 vCPUs (Intel Xeon).", "Together these used 7.1 vCPU-minutes."]}}